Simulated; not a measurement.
{"formula": "PbHI3", "space_group": "P-1", "property": "relaxed structure and formation energy", "method": {"name": "r²SCAN+rVV10", "program": "dft", "known_error": "On layered crystals in our tests, it missed measured formation enthalpies by 0.08 eV per atom and volumes by 1.9% on average. Its competing phases and elements may have used any of our builds. Put on one zero, their energies agreed within 0.13 meV per atom in nine of ten, but about one magnetic run in fifty ended in another state."}, "notes": ["A learned potential took the relaxation's first steps, and DFT finished it. No distortion of lower symmetry was looked for, except any that an order of spins or orbitals brings, so the crystal may be unstable against one.", "The values with spin–orbit coupling rest on a further run, with no atom moved. All the others leave it out. In our tests on four compounds of Pb, formation energies lay 0.12 eV per atom below measured enthalpies on average without the coupling, and 0.03 below with it.", "The hull is built from a list of measured and predicted phases of these elements, in the same method. Most of those were relaxed by a learned potential and then loosely by DFT, which in a few left the potential's cell as it was.", "Without spin–orbit coupling, which lowers free atoms of Tl, Pb, Bi and Po, the cohesive energy is too high.", "The formation energy leaves out zero-point energy, which matters with so much hydrogen.", "A label such as I1 counts that element's sites, in the structure's order.", "The formation energy is relative to fcc Pb, H₂ molecules and solid I₂.", "Our list of phases has no other structure of this formula, so none was compared.", "Without spin–orbit coupling, the gap in r²SCAN+rVV10 of a halide of Tl or Pb is typically about 10% too narrow.", "With spin–orbit coupling a gap in r²SCAN+rVV10 is usually too narrow, so it needn't be nearer the real one than the gap without."], "structure": {"cell": {"a": 6.397, "b": 7.581, "c": 8.748, "alpha": 104.78, "beta": 91.63, "gamma": 112.19}, "sites": [["Pb", "2i", 0.1709, 0.3198, 0.0784], ["H", "2i", 0.2135, 0.8078, 0.3481], ["I", "2i", 0.0038, 0.9854, 0.2604], ["I", "2i", 0.327, 0.672, 0.9078], ["I", "2i", 0.3343, 0.6864, 0.4289]], "relaxed_in": "r²SCAN+rVV10", "before_relaxation": {"source": "a calculated one from the Alexandria database", "space_group": "P-1", "cell": {"a": 6.468, "b": 7.84, "c": 9.213, "alpha": 104.42, "beta": 90.93, "gamma": 111.15}, "sites": [["Pb", "2i", 0.1662, 0.3164, 0.0731], ["H", "2i", 0.2028, 0.8082, 0.3322], ["I", "2i", 0.005, 0.9833, 0.2433], ["I", "2i", 0.3183, 0.6506, 0.9], ["I", "2i", 0.3196, 0.6834, 0.4055]]}}, "values": {"formation_energy_eV_per_atom": -0.397, "energy_above_hull_meV_per_atom": 43, "cohesive_energy_eV_per_atom": 2.36, "band_gap_eV": 2.34, "gap_is_direct": false, "least_direct_gap_eV": 2.39, "density_g_per_cm3": 5.2, "volume_Å3_per_atom": 37.61, "magnetic_order": "none", "formation_energy_with_spin_orbit_eV_per_atom": -0.343, "band_gap_with_spin_orbit_eV": 1.85, "least_direct_gap_with_spin_orbit_eV": 1.91, "dimensions_of_bonding": 2, "is_polar": false, "nearest_neighbours_Å": {"H–I": 1.67, "Pb–I": 3.12}, "neighbours": {"Pb": "6 I at 3.12 to 3.39 Å [PbI₆ octahedron, angles 86 to 95°]", "H": "1 I at 1.67 Å, facing 1 I at 2.46 Å (I–H···I 172°)", "I1": "1 H at 2.46 Å (bonded to another atom) and 2 Pb at 3.12 and 3.20 Å (Pb–I–Pb 86°)", "I2": "3 Pb (1 at 3.19, 1 at 3.21 and 1 at 3.23 Å)", "I3": "1 H at 1.67 Å and 1 Pb at 3.39 Å"}, "lowest_mixture_of_other_formulas": [{"formula": "PbI2", "space_group": "P6_3mc", "share_of_atoms": 0.6, "formation_energy_eV_per_atom": -0.732, "structure_is_from": "the Materials Project"}, {"formula": "H2", "space_group": "I4/mmm", "share_of_atoms": 0.2, "formation_energy_eV_per_atom": -0.004, "structure_is_from": "the Materials Project"}, {"formula": "I2", "share_of_atoms": 0.2}], "energy_above_that_mixture_meV_per_atom": 43}, "notes_on_the_results": {"notes": ["Through its 6 I, Pb shares edges with 3 Pb, and corners with 2 Pb (Pb–I–Pb 176°).", "The strongest bonds, judged by their lengths, form layers, and the shortest contact between those is H–I at 3.79 Å.", "No moments survive from a start with parallel spins.", "The band gap is indirect, from a point near k = (−0.44, 0.27, 0.45) to the zone-boundary point k = (0.5, 0, 0). The least direct gap lies at the zone-boundary point k = (0.5, 0, −0.5). Here k is in the reciprocal axes of the conventional cell."]}, "run_times": {"relaxation_and_ground_state": ["The learned potential PET-MAD, first guess at the structure, which DFT may not use (10 atoms): 11 s on 4 vCPUs (AMD EPYC).", "r²SCAN+rVV10 single point, 2 runs (10 atoms): 15 s (18 k-points) and 27 s (24 k-points, spin-polarised) on 4 vCPUs (Intel Xeon).", "r²SCAN+rVV10 relaxation, 2 runs (10 atoms): 25 s (120 k-points, 5 steps) and 27 s (24 k-points, 12 steps) on 16 vCPUs (Intel Xeon).", "r²SCAN+rVV10 single point with band energies, 4 runs (10 atoms, 36 k-points): from 8 s (bands at 15 k-points) to 16 s (bands at 104 k-points) on 16 vCPUs (Intel Xeon), summing to 46 s.", "r²SCAN+rVV10+SOC single point with band energies, 2 runs (10 atoms, 18 k-points): 15 s (bands at 14 k-points) and 77 s (with a search for the band edges over many further k-points) on 16 vCPUs (Intel Xeon).", "Together these used 54 vCPU-minutes."]}}